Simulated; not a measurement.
{"formula": "MoFe2P12", "space_group": "Pbcn", "property": "point defect", "of": {"defect": "P vacancy", "site": ["P", "8d", 0.1686, 0.016, 0.8044]}, "method": {"name": "r²SCAN supercell at one k-point, searched from several starting structures in PBEsol, corrected for its size, and set against HSE06's band edges", "program": "VASP 6.6.1, with our DFT code for the band edges and the permittivity, our DFT code for the search for higher spins, and pydefect 0.10.1 for the correction"}, "notes": ["The remaining notes are on the crystal's structure and ground state.", "r²SCAN puts the magnetic metals Cr, Fe and Co too low in energy beside many of their compounds, so one that has been made can seem unstable, most of all where that element is among its competing phases."], "caution": "Some of these results are doubtful; see the notes after them.", "values": {"host_band_gap_eV": 0.64, "stable_charges": null, "transition_levels": [{"charges": "0/-1", "above_valence_band_eV": 0.57, "below_conduction_band_eV": 0.07}], "formation_energy_with_fermi_level_at_valence_band_top_eV": {"0": 2.78, "-1": 3.34, "-2": 4.12, "-3": 5.31}, "formation_energy_with_fermi_level_in_mid_gap_eV": 2.78, "growth_for_these_energies": {"favours_the_defect": "most", "chemical_potentials_from_elements_at_0_K_eV": {"P": -0.15}, "in_equilibrium_with": ["solid MoP₄ from the Materials Project", "solid MoP₂ from the Materials Project"]}, "opposite_growth": {"chemical_potentials_from_elements_at_0_K_eV": {"P": 0.0}, "in_equilibrium_with": ["elemental P"], "adds_to_formation_energy_eV": 0.15}, "unpaired_electrons": {"0": 1, "-1": null}}, "structure": {"cell": {"a": 13.734, "b": 5.676, "c": 11.102}, "sites": [["Mo", "4c", 0, 0.1001, 0.25], ["Fe", "8d", 0.1505, 0.3961, 0.5417], ["P", "8d", 0.0081, 0.2461, 0.6012], ["P", "8d", 0.0872, 0.4381, 0.3559], ["P", "8d", 0.0917, 0.235, 0.0609], ["P", "8d", 0.1686, 0.016, 0.8044], ["P", "8d", 0.1893, 0.3807, 0.7295], ["P", "8d", 0.2025, 0.0315, 0.5002]], "relaxed_in": "r²SCAN", "starting_structure": "a measured one from the Crystallography Open Database"}, "ground_state": {"method": "r²SCAN", "program": "our DFT code", "energy_above_hull_meV_per_atom": 3, "magnetic_order": "none"}, "notes_on_the_results": {"notes": ["Charges from +3 to −3 were calculated, in a supercell of 120 atoms whose images lie 11.4 Å apart. There, at one mean-value k-point, away from Γ, VASP relaxed 21 defect structures with PBEsol, and then, with r²SCAN, the best at each charge that the defect held. A relaxation stops, often at its first step in the second functional, once it is predicted to gain under 4 meV more in the first or 8 meV in the second, and that gain is counted. One that runs out of steps may have up to 50 meV left. The size correction (after Kumagai and Oba) uses a static permittivity of 23 to 24 by axis, from our DFT code's perturbation theory with r²SCAN. That functional gives this crystal a direct gap of only 0.53 eV, so the permittivity is a rough one, from a coarse k-mesh that avoids the points of high symmetry. Of three sites it is on the one that is lowest at a charge of +1, by 0.03 and 0.50 eV in PBEsol. Its other charges were started only there, and on another site its levels may differ. Of the six sites that P has, only three were calculated.", "Aligned by the mean electrostatic potential, HSE06's valence-band top lies 0.47 eV below r²SCAN's, and its conduction-band bottom 0.06 eV above r²SCAN's, whose gap is 0.10 eV with the supercell's settings. Unless it is said below, a deep level stays put while those edges move, so its depth changes by that edge's shift.", "At a charge of 0, with one unpaired electron and 54% of the atoms' spin on two Fe and one P, its 3 nearest P (at first 2.25 Å away) move by up to 0.2 Å outwards and 0.1 Å inwards, and its nearest Mo (at first 2.48 Å away) moves about 0.05 Å outwards. At a charge of −1, with two unpaired electrons and 48% of the atoms' spin on one Mo and one Fe, its 3 nearest P (at first 2.25 Å away) move by up to 0.2 Å outwards and 0.1 Å inwards, and its nearest Mo (at first 2.48 Å away) moves about 0.1 Å outwards.", "These energies put the crystal 3 meV per atom above its competing phases of other formulas, which is within the functional's error, so it is taken as level with them, which narrows the chemical potentials' range or fixes them.", "Where a closed shell's last filled and first empty orbitals lay close in energy and were at least partly localised, our DFT code relaxed it in r²SCAN both without spin and as a triplet. For the charge of +1, where they lay 0.16 eV apart, the triplet was then relaxed in VASP too, and there it lies 0.05 eV lower than the closed shell, and so takes its place. So the spin at +1 is unsure in r²SCAN. The same test on that triplet gave a quintet, which puts a hole into the valence band, and so isn't counted as a state of the defect; its total energy is 0.08 eV higher than the triplet's. With the true, wider gap the defect might hold such a quintet, so the spin at +1 is unsure in r²SCAN. For the charge of −1, where they lay 0.20 eV apart, the triplet was then relaxed in VASP too, and there it lies 0.07 eV lower than the closed shell, and so takes its place. So the spin at −1 is unsure in r²SCAN. For the charge of −3, where they lay 0.26 eV apart, the triplet puts an electron into the conduction band, and so isn't counted as a state of the defect; its total energy is 0.09 eV higher than the closed shell's. With the true, wider gap the defect might hold such a triplet, so the spin at −3 is unsure in r²SCAN. No state with opposed spins and no net moment was sought.", "For the charge of +1 the higher spin is passed over only for how its spread carriers are counted. With the true, wider gap the defect might hold them otherwise than in r²SCAN, and that spin might then be the lower. So the energy at a charge of +1 turns on that, and isn't settled. That leaves the list of stable charges unsettled.", "This method gives each carrier all of its band edge's move from r²SCAN to HSE06, or none of it, though a carrier may really take a part. Carriers in a wide orbital are given all of it, which raises the calculated state by 0.9 eV at a charge of +1 and 0.1 eV at −3, and may be too much. So the energy at a charge of +1 turns on that, and isn't settled.", "The charge +1 would be stable if its energy weren't taken to move with the valence-band top from r²SCAN to HSE06. In our runs HSE06 gave about two thirds of such defects a positive charge, so any level near that band may be wrong, and +1 may be stable.", "These numbers aren't settled, and are only for information. The charges that came out stable are 0 and −1. With the Fermi level at the valence-band top, the formation energy came out at 3.34 eV at a charge of +1.", "At a charge of −3, where it isn't stable, the last carriers may be the band's own, which only so small a cell holds near the defect. The depth of the level (0/−1) is nearly all the valence-band top's move to HSE06's and the size correction, so it may in truth be shallow. The level (0/−1) lies so near the conduction-band bottom that the charge −1 may not be stable. Each charge's spin was chosen at a k-point that splits degenerate levels, and in PBEsol unless another came close there or a triplet was run as above, so a higher one may be the true one. HSE06 may make the gap of a non-magnetic compound of Fe far too wide, as it does pyrite's by over 1 eV, so levels may lie nearer one edge or both than is given. The edges' error also passes into the formation energies of charged states, and of those with a shallow or localised carrier.", "The remaining notes are on the crystal's structure and ground state.", "In r²SCAN, a gap as narrow as this crystal's is often half the real one, or less."], "on_the_method": {"known_error": "This sort of defect wasn't checked systematically, but donors' levels deeper than 0.1 eV were 0.4 eV from measured ones on average, and anion vacancies' 0.6 eV; formation energies were 0.5 eV off for Schottky and Frenkel pairs, nearly all in halides, and a like calculation of neutral oxygen vacancies was 0.8 eV off."}}, "run_times": {"this_property": ["Our DFT code, r²SCAN single point (60 atoms, 12 k-points): 29 s on 4 vCPUs (AMD EPYC).", "Our DFT code, HSE06 single point with band energies (60 atoms, 8 k-points, bands at 2 k-points): 6.2 min on 32 vCPUs (AMD EPYC).", "Our DFT code, r²SCAN single point with band energies (60 atoms, 45 k-points, bands at 4 k-points): 18 s on 16 vCPUs (AMD EPYC).", "Our DFT code, r²SCAN DFPT permittivity and Born charges with their ground state (60 atoms, 12 k-points): 30 min on 16 vCPUs (AMD EPYC).", "Our DFT code, r²SCAN DFPT Γ-point phonons with their ground state (60 atoms, 12 k-points): 11 h on 16 vCPUs (AMD EPYC).", "pydefect, finite-size charge corrections, 29 runs: 2 to 4 s each on 4 vCPUs, summing to 63 s.", "Our DFT code, r²SCAN relaxation of a supercell's atoms, to compare its spins, 5 runs (119 atoms, 1 k-point): from 1.7 min (3 steps) to 16 min (spin-polarised, 5 steps) on 4 vCPUs (Intel Xeon), summing to 40 min.", "Our DFT code, r²SCAN relaxation of a supercell's atoms, to compare its spins, 3 runs (119 atoms, 1 k-point, spin-polarised, 5 steps): 2.5 to 4.0 min each on 16 vCPUs (Intel Xeon), summing to 9.4 min.", "Its runs, timed or not, include those on the perfect crystal, and any on an element, but not those behind its hull of competing phases."]}}